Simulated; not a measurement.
{"formula": "SrNi2Rh3", "space_group": "P6/mmm", "property": "altermagnetism and spin splitting", "method": {"name": "r²SCAN", "program": "dft", "known_error": "Its classing of a given order agreed with a second analysis for all 137 antiferromagnets in our tests, so it is as sure as the calculated order and structure."}, "notes": ["In the calculated order, spins are opposed in all of the Ni–Ni pairs at 3.05 Å and in none at 3.98 Å. The real crystal's pattern can be another."], "caution": "The crystal's structure or ground state is in some doubt; see the notes after the results.", "structure": {"cell": {"a": 5.289, "c": 3.977}, "sites": [["Sr", "1a", 0, 0, 0], ["Ni", "2c", "1/3", "2/3", 0], ["Rh", "3g", 0.5, 0, 0.5]], "relaxed_in": "r²SCAN", "starting_structure": "a calculated one from the Alexandria database"}, "values": {"is_altermagnet": false, "largest_spin_moment_within_a_sphere_μB": 0.27}, "ground_state": {"method": "r²SCAN", "program": "dft", "energy_above_hull_meV_per_atom": 58, "magnetic_order": "antiferromagnetic", "kind_of_order_is_decided_in_this_method": false}, "notes_on_the_results": {"notes": ["It isn't an altermagnet, since an inversion takes one spin's atoms to the other's, which makes the two spins' bands the same at every k-point. None of the orders that were searched is one.", "The remaining notes are on the crystal's structure and ground state.", "The magnetic order is undecided, since the lowest states are too close to rank with confidence. DFT often gives a metal weak moments that the real one lacks, so this one's may not be real."]}}